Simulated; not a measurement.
{"material": "amorphous SiO₂/largely crystalline HfO₂ with an oxide layer of 75% Zr and 25% Ta", "family": "dipole layers between amorphous silica and largely crystalline hafnia", "design": {"dopant": "Zr", "codopant": "Ta", "share": 25}, "added_cations_1e14_per_cm2": {"Ta": 1.81, "Zr": 5.44}, "method": "Learned potentials made this structure. NEP89 quenched the two films, and PET-MAD relaxed them, and then, with every mass set to 25 u, melted the middle of the stack at 5000 K, held it at 3200 K for 4.5 ps, cooled it to 1400 K in 9 ps and then to 100 K, and relaxed it. r²SCAN at 500 eV (PAW, Γ point, dipole correction) then relaxed it for up to 12 steps, towards 0.12 eV/Å. Atoms tagged 0 stayed where the potentials put them, and those tagged 2 moved as one body. The undoped stacks' and crystalline oxides' values were calculated beforehand in the DFT code, with the same PAW files. A threshold shift is the vacuum step of a blank, which is the same stack with a layer of HfO₂, less this stack's.", "check_against_measurements": "This method missed its check: for six elements, differences between mean shifts were 0.32 V off, where 0.25 was allowed and predicting no change gives 0.44. That supports a large change's direction, and not its size. The other quantities are unchecked. No measured shift was compared for Zr.", "limits": "There is no silicon channel, gate metal or fixed charge, and the layer was put at the interface by hand. The potentials have no explicit long-range electrostatics. PET-MAD's energies favour large dipoles more than r²SCAN's do, so it probably exaggerates differences between layers. The slab's free faces can set its gap. The melt's height is fixed by an assumed volume for each oxide, which the added thickness mostly repeats.", "note": "This is one small glass. Its step scatters from glass to glass by 0.6 to 1.2 V, depending on the layer, so only the mean of many is a prediction. A state's shares are as the DFT code divides it among the atoms, and another division would give other shares.", "zero_of_the_shifts": "The blank only adds HfO₂ to HfO₂, which should shift nothing, yet its vacuum step lies 0.26 ± 0.05 V from that of the stack with no layer, for an unknown cause. So the zero of these shifts is unsure by about that much, and those from the blank were mostly more negative than the measured ones. This layer's mean shift is negative from the blank and positive from the stack with no layer, so the calculation doesn't show which way it moves a threshold.", "threshold_shift_of_all_cells_V": {"mean": -0.126, "standard_error": 0.059, "cells": 127, "mean_from_the_stack_with_no_layer": 0.139}, "r2SCAN": {"vacuum_step_hafnia_less_silica_eV": -2.149, "slab_gap_eV": 3.201, "highest_filled_state_shares": {"O": 0.95, "Si": 0.0, "Hf": 0.03, "Ta": 0.0, "Zr": 0.01}, "lowest_empty_state_shares": {"O": 0.33, "Si": 0.0, "Hf": 0.11, "Ta": 0.55, "Zr": 0.01}, "threshold_shift_V": 0.489, "largest_force_left_eV_per_angstrom": 0.439, "dopants": {"Ta": {"effective_coordination_number": 5.72, "oxygen_bond_angstrom": 1.975, "share_of_its_oxygens_on_Si": 0.08, "share_of_its_oxygens_on_Hf": 0.75}, "Zr": {"effective_coordination_number": 5.15, "oxygen_bond_angstrom": 2.075, "share_of_its_oxygens_on_Si": 0.26, "share_of_its_oxygens_on_Hf": 0.7}}, "Si_O_Si_bridges": 43, "oxygens_on_one_Si": 10, "O_O_bonds": 0}, "structure_from_the_learned_potentials": {"cell_angstrom": [10.5, 10.5, 29.0], "elements": "O O O O O O Si O O O O Si O Si O O O O O O Si Si O O O Si O O Si Si O O Si O O O Si Si O O O Si O Si O Si O O O O O Si Si Si O O Si Si O Si O Si O Si O O O Si O O O Si O Hf Hf O O Hf O Hf Hf O O Hf O O Hf O O O O O Hf Hf Hf O O O O O O Hf O Hf O O O Hf O Hf O Hf Hf Hf O O Hf O O O O O O Hf O O O O O O O O Hf O O O Hf Hf O O Hf Hf O O Ta O O O Zr O O Zr O Zr Zr O O O Ta O Zr O O O O Zr O O O", "tags": "0111001010010010101010111001010000101100101101000110011100100100110111011222112211222222211111112221222212221112211111212111122211211221212221111111111111111111111111111", "positions_angstrom": [[5.513, 0.102, 5.374], [9.53, 0.63, 9.536], [9.375, 6.729, 12.055], [5.833, 7.416, 10.599], [1.048, 9.253, 6.137], [4.401, 6.578, 8.262], [4.413, 3.381, 9.531], [0.268, 1.223, 5.332], [5.414, 0.637, 12.422], [9.171, 1.807, 7.318], [7.974, 6.078, 5.204], [5.63, 2.979, 14.431], [6.774, 4.021, 6.183], [9.333, 6.546, 7.946], [7.818, 1.134, 11.498], [2.059, 8.61, 8.451], [9.117, 9.136, 11.056], [5.366, 3.629, 8.264], [9.35, 6.835, 9.517], [2.837, 3.448, 8.824], [4.937, 7.769, 9.272], [8.251, 4.642, 5.983], [4.308, 4.51, 10.693], [6.836, 7.763, 12.984], [5.065, 4.142, 15.426], [6.03, 10.327, 8.388], [4.247, 4.987, 6.22], [6.311, 10.457, 9.94], [10.263, 1.562, 8.471], [2.115, 8.7, 10.037], [8.074, 7.434, 7.391], [4.642, 2.486, 5.965], [9.298, 1.867, 5.698], [9.106, 3.44, 5.261], [10.414, 0.765, 12.004], [2.879, 0.58, 5.872], [6.183, 1.085, 11.102], [1.375, 4.702, 12.699], [4.71, 0.629, 7.847], [7.489, 8.835, 5.277], [0.803, 9.043, 14.877], [4.408, 0.924, 6.257], [0.952, 7.812, 10.734], [1.538, 0.777, 11.698], [7.22, 0.104, 7.334], [4.38, 4.587, 12.313], [5.75, 8.758, 8.15], [9.016, 5.047, 7.372], [2.831, 7.26, 6.316], [2.011, 2.172, 11.033], [1.884, 10.194, 10.559], [1.318, 0.357, 6.253], [1.547, 7.996, 7.043], [1.604, 3.358, 9.993], [2.937, 4.282, 12.986], [1.264, 4.6, 11.026], [7.268, 7.373, 5.958], [4.265, 6.544, 6.64], [4.399, 8.618, 12.865], [5.257, 3.793, 6.652], [1.049, 0.831, 7.79], [5.438, 7.535, 12.225], [5.643, 7.14, 5.998], [7.098, 10.354, 5.722], [5.256, 2.206, 10.338], [3.673, 8.311, 10.185], [0.276, 7.023, 7.326], [9.16, 0.266, 11.057], [4.86, 6.075, 12.681], [0.271, 2.942, 9.168], [8.124, 0.929, 5.06], [9.822, 7.657, 10.839], [2.678, 6.622, 15.542], [0.45, 1.893, 23.509], [0.451, 7.148, 23.507], [5.703, 3.046, 23.931], [7.215, 10.321, 17.979], [3.954, 5.596, 19.604], [9.204, 8.297, 23.932], [9.201, 9.733, 22.403], [7.5, 0.608, 16.087], [5.774, 1.994, 20.037], [2.196, 8.295, 23.933], [7.45, 7.149, 23.512], [7.45, 0.644, 21.923], [3.95, 0.643, 21.92], [2.201, 4.482, 22.41], [5.701, 8.297, 23.94], [9.201, 5.855, 23.881], [4.57, 7.872, 17.567], [4.028, 2.727, 18.457], [5.38, 7.146, 19.963], [7.326, 0.58, 19.777], [1.954, 3.371, 18.431], [3.938, 1.13, 19.927], [0.482, 4.843, 18.366], [7.454, 3.37, 22.116], [3.951, 5.895, 21.925], [0.454, 5.886, 21.928], [3.995, 10.488, 18.267], [0.452, 3.36, 22.118], [3.95, 7.146, 23.512], [5.698, 0.606, 23.877], [2.2, 9.731, 22.402], [5.766, 4.574, 20.305], [0.45, 8.61, 22.109], [2.203, 5.853, 23.882], [5.702, 4.486, 22.406], [6.069, 6.791, 15.6], [4.05, 8.623, 19.352], [9.213, 10.346, 20.197], [5.7, 9.734, 22.408], [9.204, 4.484, 22.409], [7.219, 6.106, 19.721], [0.404, 7.293, 16.968], [7.499, 4.68, 18.29], [0.659, 6.197, 19.835], [7.657, 7.478, 18.238], [2.199, 3.042, 23.938], [6.06, 2.046, 17.094], [3.951, 3.369, 22.121], [2.944, 5.049, 17.809], [2.254, 4.595, 20.287], [4.149, 10.369, 13.728], [5.269, 5.111, 18.05], [9.2, 0.603, 23.876], [3.952, 8.617, 22.123], [0.45, 0.636, 21.924], [0.062, 2.236, 18.743], [1.186, 6.175, 13.382], [7.45, 5.896, 21.928], [2.121, 1.939, 19.967], [9.531, 8.402, 17.715], [9.201, 3.045, 23.936], [5.699, 5.855, 23.88], [7.882, 2.356, 18.951], [7.451, 1.9, 23.505], [0.595, 0.529, 19.698], [7.45, 8.617, 22.121], [2.199, 0.601, 23.874], [3.95, 1.896, 23.506], [9.292, 3.764, 18.322], [2.367, 9.898, 20.228], [5.528, 9.911, 20.285], [0.916, 7.174, 15.05], [10.022, 7.725, 19.543], [7.981, 4.506, 13.705], [7.106, 2.234, 14.71], [6.396, 8.32, 16.692], [5.829, 10.086, 15.58], [0.333, 3.69, 13.472], [3.997, 1.29, 16.646], [4.54, 1.773, 14.71], [0.906, 0.279, 15.898], [9.168, 3.169, 14.503], [9.311, 3.727, 16.351], [2.035, 1.991, 16.818], [9.551, 6.695, 14.949], [6.068, 3.302, 18.55], [2.973, 10.398, 15.594], [8.188, 6.446, 13.576], [5.45, 3.508, 12.908], [2.6, 7.179, 19.66], [9.548, 1.121, 15.398], [0.341, 10.103, 17.768], [4.342, 5.812, 16.281], [9.168, 5.058, 20.193], [2.377, 0.479, 13.035], [8.329, 9.155, 16.141]]}, "structure_after_r2SCAN": {"cell_angstrom": [10.5, 10.5, 29.0], "elements": "O O O O O O Si O O O O Si O Si O O O O O O Si Si O O O Si O O Si Si O O Si O O O Si Si O O O Si O Si O Si O O O O O Si Si Si O O Si Si O Si O Si O Si O O O Si O O O Si O Hf Hf O O Hf O Hf Hf O O Hf O O Hf O O O O O Hf Hf Hf O O O O O O Hf O Hf O O O Hf O Hf O Hf Hf Hf O O Hf O O O O O O Hf O O O O O O O O Hf O O O Hf Hf O O Hf Hf O O Ta O O O Zr O O Zr O Zr Zr O O O Ta O Zr O O O O Zr O O O", "tags": "0111001010010010101010111001010000101100101101000110011100100100110111011222112211222222211111112221222212221112211111212111122211211221212221111111111111111111111111111", "positions_angstrom": [[5.513, 0.102, 5.374], [9.557, 0.586, 9.502], [9.599, 6.865, 12.245], [5.925, 7.319, 10.515], [1.048, 9.253, 6.137], [4.401, 6.578, 8.262], [4.414, 3.358, 9.494], [0.268, 1.223, 5.332], [5.471, 0.529, 12.238], [9.171, 1.807, 7.318], [7.974, 6.078, 5.204], [5.967, 2.766, 14.073], [6.774, 4.021, 6.183], [9.333, 6.546, 7.946], [7.881, 1.172, 11.445], [2.059, 8.61, 8.451], [9.172, 9.117, 11.034], [5.366, 3.629, 8.264], [9.38, 6.801, 9.552], [2.837, 3.448, 8.824], [4.981, 7.746, 9.25], [8.251, 4.642, 5.983], [4.417, 4.529, 10.608], [7.121, 7.696, 12.85], [5.59, 3.965, 15.081], [6.03, 10.327, 8.388], [4.247, 4.987, 6.22], [6.447, 10.45, 9.894], [10.263, 1.562, 8.471], [2.176, 8.672, 10.034], [8.074, 7.434, 7.391], [4.642, 2.486, 5.965], [9.298, 1.867, 5.698], [9.106, 3.44, 5.261], [10.42, 0.768, 11.974], [2.879, 0.58, 5.872], [6.26, 1.105, 10.999], [1.641, 4.451, 12.663], [4.71, 0.629, 7.847], [7.489, 8.835, 5.277], [1.167, 8.706, 14.747], [4.408, 0.924, 6.257], [1.024, 7.767, 10.717], [1.549, 0.746, 11.738], [7.22, 0.104, 7.334], [4.642, 4.501, 12.2], [5.75, 8.758, 8.15], [9.016, 5.047, 7.372], [2.831, 7.26, 6.316], [2.07, 2.099, 11.014], [1.978, 10.13, 10.666], [1.318, 0.357, 6.253], [1.547, 7.996, 7.043], [1.642, 3.296, 9.984], [3.232, 4.168, 12.936], [1.431, 4.549, 11.024], [7.268, 7.373, 5.958], [4.265, 6.544, 6.64], [4.604, 8.428, 12.77], [5.257, 3.793, 6.652], [1.049, 0.831, 7.79], [5.713, 7.393, 12.155], [5.643, 7.14, 5.998], [7.098, 10.354, 5.722], [5.24, 2.149, 10.254], [3.742, 8.311, 10.167], [0.276, 7.023, 7.326], [9.185, 0.238, 11.015], [5.194, 5.926, 12.676], [0.268, 2.918, 9.218], [8.124, 0.929, 5.06], [9.894, 7.634, 10.872], [3.269, 6.571, 15.142], [0.976, 1.649, 23.003], [0.977, 6.904, 23.001], [6.229, 2.802, 23.424], [7.707, 10.079, 17.473], [4.468, 5.354, 19.145], [9.73, 8.054, 23.426], [9.728, 9.489, 21.897], [7.928, 0.404, 15.595], [6.293, 1.75, 19.578], [2.722, 8.052, 23.427], [7.976, 6.906, 23.006], [7.976, 0.4, 21.416], [4.476, 0.4, 21.414], [2.727, 4.238, 21.904], [6.227, 8.053, 23.434], [9.727, 5.612, 23.374], [4.948, 7.572, 17.192], [4.54, 2.492, 18.001], [5.898, 6.906, 19.528], [7.84, 0.317, 19.298], [2.45, 3.118, 17.986], [4.458, 0.905, 19.467], [0.988, 4.55, 17.839], [7.98, 3.126, 21.61], [4.477, 5.651, 21.419], [0.98, 5.643, 21.422], [4.578, 10.205, 17.86], [0.978, 3.117, 21.612], [4.476, 6.902, 23.006], [6.224, 0.362, 23.371], [2.726, 9.487, 21.896], [6.292, 4.336, 19.82], [0.977, 8.367, 21.603], [2.73, 5.61, 23.376], [6.228, 4.242, 21.9], [6.63, 6.655, 15.261], [4.525, 8.37, 18.991], [9.714, 10.07, 19.726], [6.226, 9.49, 21.902], [9.73, 4.24, 21.903], [7.769, 5.926, 19.21], [1.24, 7.036, 17.031], [8.015, 4.458, 17.824], [1.159, 6.046, 19.149], [7.992, 7.332, 17.714], [2.725, 2.799, 23.432], [6.558, 1.829, 16.644], [4.477, 3.125, 21.615], [3.458, 4.822, 17.324], [2.784, 4.322, 19.778], [4.275, 10.191, 13.505], [5.803, 4.912, 17.614], [9.726, 0.359, 23.37], [4.478, 8.374, 21.617], [0.976, 0.393, 21.418], [0.546, 1.963, 18.328], [1.252, 5.789, 13.519], [7.976, 5.652, 21.422], [2.629, 1.647, 19.468], [9.898, 8.03, 17.05], [9.727, 2.801, 23.429], [6.225, 5.611, 23.374], [8.367, 2.092, 18.483], [7.977, 1.656, 22.999], [1.072, 0.234, 19.162], [7.976, 8.374, 21.615], [2.725, 0.357, 23.368], [4.476, 1.652, 23.0], [9.788, 3.487, 17.95], [2.88, 9.631, 19.736], [6.074, 9.662, 19.809], [1.434, 6.898, 15.088], [10.14, 7.284, 18.989], [8.451, 4.623, 13.656], [7.445, 2.027, 14.229], [6.685, 8.272, 16.35], [6.071, 10.007, 15.229], [0.717, 3.264, 13.27], [4.502, 1.034, 16.298], [4.791, 1.662, 14.392], [1.336, 0.143, 15.423], [9.448, 2.994, 14.149], [9.748, 3.441, 15.977], [2.476, 1.716, 16.422], [9.887, 6.693, 15.45], [6.588, 3.081, 18.109], [3.381, 10.088, 15.372], [8.466, 6.568, 13.842], [5.76, 3.36, 12.578], [3.086, 6.926, 19.273], [9.886, 0.901, 15.006], [0.667, 9.832, 17.267], [4.883, 5.625, 15.892], [9.687, 4.712, 19.72], [2.289, 0.428, 13.164], [8.554, 8.913, 15.488]]}, "run_times": ["melt and quench of 2 cells with the learned potential PET-MAD, 64 runs (169 atoms): 3,575 to 5,745 s each on 4 vCPUs (AMD EPYC).", "r²SCAN relaxation, 128 runs (169 atoms): 101 to 1,097 s each on 16 vCPUs (AMD EPYC, Intel Xeon).", "HSE06 single point, 4 runs (169 atoms): 649 to 826 s each on 16 vCPUs (AMD EPYC, Intel Xeon)."]}